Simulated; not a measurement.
{"formula": "TlHCO2", "space_group": "Pnna", "property": "point defect", "of": {"defect": "Gd on Tl's site"}, "method": {"name": "r²SCAN supercell at one k-point, searched from several starting structures in PBEsol, corrected for its size, and set against HSE06's band edges, with the 4f electrons of Gd held in the core, as many as Gd³⁺ has", "program": "VASP 6.6.1, with our DFT code for the band edges and the permittivity, and pydefect 0.10.1 for the correction", "known_error": "This sort of defect wasn't checked systematically, but donors' levels deeper than 0.1 eV were 0.4 eV from measured ones on average, and anion vacancies' 0.6 eV; any level at which the 4f shell of Gd gains or loses an electron is missing, and so is any charge that needs one; formation energies were 0.5 eV off for Schottky and Frenkel pairs, nearly all in halides, and a like calculation of neutral oxygen vacancies was 0.8 eV off."}, "notes": ["Charges from +2 to 0 were calculated, in a supercell of 80 atoms whose images lie 11.6 Å apart. There, at one mean-value k-point, away from Γ, VASP relaxed eleven defect structures with PBEsol, and then, with r²SCAN, the best at each charge that the defect held. A relaxation stops, often at its first step in the second functional, once it is predicted to gain under 4 meV more in the first or 8 meV in the second, and that gain is counted. One that runs out of steps may have up to 50 meV left. The size correction (after Kumagai and Oba) uses a static permittivity of 7 to 23 by axis.", "The band edges are HSE06's, by our DFT code, 4.4 eV apart. Aligned by the mean electrostatic potential, HSE06's valence-band top lies 0.42 eV below r²SCAN's, and its conduction-band bottom 0.26 eV above r²SCAN's, whose gap is 3.72 eV with the supercell's settings. These values leave out spin–orbit coupling, which narrows the ground state's gap by 0.26 eV. Unless it is said below, a deep level stays put while those edges move, so its depth changes by that edge's shift.", "Only the nearest neighbours are listed, so longer bonds may be left out.", "The remaining notes are on the crystal's structure and ground state.", "The gap in r²SCAN is typically 20 to 30% too narrow, by our tests.", "With spin–orbit coupling a gap in r²SCAN is usually too narrow, so it needn't be nearer the real one than the gap without."], "caution": "Some of these results are doubtful; see the notes after them.", "values": {"stable_charges": null, "transition_levels": null}, "structure": {"cell": {"a": 6.759, "b": 7.926, "c": 5.814}, "sites": [["Tl", "4c", 0.25, 0, 0.2364], ["H", "4d", 0.6659, 0.25, 0.25], ["C", "4d", 0.8296, 0.25, 0.25], ["O", "8e", 0.0842, 0.6702, 0.592]], "relaxed_in": "r²SCAN", "starting_structure": "a calculated one from the Materials Project"}, "ground_state": {"method": "r²SCAN", "program": "our DFT code", "energy_above_hull_meV_per_atom": 106, "magnetic_order": "none"}, "notes_on_the_results": {"notes": ["The defect's levels aren't settled, since at a charge of 0 the whole cell rearranged. Started from the same rearrangement, the perfect supercell gains nothing that matters in PBEsol, so the rearrangement is the defect's own, and reaches too far for this cell.", "The study goes on without counting those runs of the defect, so none of the numbers below is settled. As the Fermi level rises through the gap, the defect's charge goes from +2 to +1, then 0. (+2/+1) lies 2.77 eV above the valence-band top and 1.65 eV below the conduction-band bottom: its electron traps itself on and around one C (one with 2 O neighbours). That comes from the closed shell's own orbital, counted from the band edge, which avoids the self-interaction that spreads such a carrier. This level moves with that edge, so HSE06's shift is no part of its depth. (+1/0) isn't settled: it comes out 4.13 eV above the valence-band top and 0.28 eV below the conduction-band bottom, but would move towards the trapped electron's level by as much as that one is too deep. The crossing (+2/0) doesn't depend on that, and lies 3.45 eV above the valence-band top.", "At a charge of +2, it has 6 O at 2.28 to 2.32 Å, where Tl had 4 O at 2.59 to 2.76 Å, and 2 O atoms have moved 1.4 Å towards the defect's site. At a charge of 0, it has 6 O at 2.21 to 2.43 Å and 1 C at 2.58 Å, where Tl had 4 O at 2.59 to 2.76 Å, and lies 0.4 Å off the site, and 3 O atoms have moved 1.3 to 1.5 Å off their sites. At a charge of +1 the defect has the trapped electron. 42% of its orbital is on one C, with 41% in all on two O nearby. The C's 2 bonds to O, of 1.25 to 1.28 Å, lengthen by 0.09 Å. The C moves 0.28 Å relative to those neighbours.", "Formation energy, not settled: 1.74 eV with the Fermi level in mid-gap (−2.67 eV at the valence-band top and 4.22 eV at the conduction-band bottom), with chemical potentials, counted from the elements at 0 K, of −6.99 eV for Gd and −0.38 eV for Tl, in equilibrium with elemental C, solid H₂O from the Materials Project, solid Tl₂CO₃ from the Materials Project, solid TlHCO₃ (structure by analogy) and solid TlGd(CO₃)₂ (structure by analogy). By these energies the crystal can't form from H₂ and O₂ at 1000 K and 1 bar (−0.71 eV for H and −1.10 eV for O), so, of the growths that its competing phases allow, the one that needs the least of those gases is taken, whether or not it is the best. Where the energy is below zero, the defect would form until it had moved the Fermi level. These energies put the crystal 106 meV per atom above its competing phases of other formulas, so it is taken as level with them, which narrows the chemical potentials' range or fixes them.", "At a charge of +1 the defect can capture a hole from the valence-band top, which frees 2.77 eV. Its luminescence isn't settled, since its levels aren't, so these numbers are only for information. The atoms then move, by 7.8 amu^½ Å in mass-weighted distance, and give 1.74 eV to phonons, so the emission peaks at 1.03 eV. Of that relaxation, 0.38 eV is the correction for the cell's size, mostly for the ions' polarisation beyond it. The motion and its forces are only those within the cell. By the forces that set off that motion, the phonons' mean energy is 113 meV, and so the Huang–Rhys factor is 15. That makes the band 1.04 eV wide at half its height in the cold, and 1.06 eV at 300 K. The two states' parabolas cross 0.15 eV up, which is the classical barrier to capture without light. Any error in HSE06's gap passes into these energies.", "At a charge of 0 at least one starting structure didn't settle, or rearranged the whole cell, and is left out. The 4f electrons of Gd are held in the core, so any band edge, level or trapping that they would bring is left out. No run was made at a negative charge, since the search stops where PBEsol shows no level of the defect's own for more electrons, so such a state isn't ruled out.", "These further numbers aren't settled. Another state at a charge of 0 isn't counted, since the whole cell rearranged. If it is counted, then by r²SCAN's own states, at +2, +1 and 0, without the trapped one, (+2/0) lies 1.53 eV below the conduction-band bottom.", "The remaining notes are on the crystal's structure and ground state.", "The crystal's relaxation began in space group Pna2_1 with 20 atoms in the primitive cell, and ended within 0.03 Å of the higher symmetry of space group Pnna."]}, "run_times": {"this_property": ["Our DFT code, r²SCAN single point, 2 runs (20 atoms): 9 s (36 k-points) and 17 s (120 k-points) on 4 vCPUs (AMD EPYC).", "Our DFT code, HSE06 single point (20 atoms, 24 k-points): 33 s on 16 vCPUs (AMD EPYC).", "Our DFT code, r²SCAN single point with band energies (20 atoms, 64 k-points, bands at 4 k-points): 13 s on 4 vCPUs (AMD EPYC).", "Our DFT code, r²SCAN DFPT Γ-point phonons, permittivity and Born charges with their ground state (20 atoms, 36 k-points, further k-points of its own for the field's response): 43 s on 16 vCPUs (AMD EPYC).", "pydefect, finite-size charge corrections, 13 runs: 2 to 6 s each on 4 vCPUs (AMD EPYC), summing to 44 s.", "Its runs, timed or not, include those on the perfect crystal, and any on an element, but not those behind its hull of competing phases."]}}